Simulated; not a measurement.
{"formula": "LaAgAl3", "space_group": "Cmcm", "property": "electric field gradients and quadrupole couplings", "method": {"name": "r²SCAN", "program": "dft", "known_error": "In our tests on 74 crystals, 83 quadrupole couplings of various elements lay typically 10% from the measured ones, and within 25% four times in five, though small ones can be far off."}, "notes": ["The gradients are for atoms at rest. Vzz is the tensor's principal value of largest size. A coupling is the size of eQVzz/h, for the isotope's tabulated quadrupole moment Q (Stone, IAEA, INDC(NDS)-0833, 2021). A site's number counts its element's sites in the structure's order."], "caution": "Some of these results are doubtful; see the notes after them.", "structure": {"cell": {"a": 6.308, "b": 10.858, "c": 6.138}, "sites": [["La", "4c", 0, 0.244, 0.25], ["Ag", "4c", 0, 0.8862, 0.25], ["Al", "4c", 0, 0.6518, 0.25], ["Al", "8e", 0.2732, 0, 0]], "relaxed_in": "r²SCAN", "starting_structure": "a calculated one from the Alexandria database"}, "values": {"sites": {"La": {"Vzz_1e21_V_per_m2": 4.69, "asymmetry": 0.14, "isotope": "139La", "quadrupole_coupling_size_MHz": 23.4, "highest_NQR_line_MHz": 5.0}, "Ag": {"Vzz_1e21_V_per_m2": -2.23, "asymmetry": 0.88}, "Al1": {"Vzz_1e21_V_per_m2": -0.04, "asymmetry": 0.82, "Vzz_axis": "along a", "isotope": "27Al", "quadrupole_coupling_size_MHz": 0.148, "highest_NQR_line_MHz": 0.04}, "Al2": {"Vzz_1e21_V_per_m2": -1.48, "asymmetry": 0.29, "Vzz_axis": "along b", "isotope": "27Al", "quadrupole_coupling_size_MHz": 5.25, "highest_NQR_line_MHz": 1.55}}}, "ground_state": {"method": "r²SCAN", "program": "dft", "energy_above_hull_meV_per_atom": 0, "magnetic_order": "none"}, "notes_on_the_results": {"notes": ["At Al1, a coarser mesh of k-points changes the gradient by 32%.", "By Löwdin's projections, Al1's p orbital along the axis of Vzz holds 0.77 electrons, and the two across it 0.78 each on average; Al2's p orbital along the axis of Vzz holds 0.85 electrons, and the two across it 0.73 each on average. These counts move charge from anions to cations, so they compare only between sites with like neighbours, and to about 0.03 electron. In our tests an imbalance of under 0.2 electron followed the gradient poorly.", "At La and Ag, a coarser mesh of k-points may change the gradient by up to a quarter, or by 0.04 × 10²¹ V/m² where it is small.", "Where the asymmetry is near 1, Vzz's sign and axis say little."]}, "run_times": {"this_property": ["r²SCAN single point with electric field gradients, 2 runs (10 atoms): 11 s (900 k-points) and 16 s (2,000 k-points) on 16 vCPUs (AMD EPYC).", "r²SCAN single point (10 atoms, 448 k-points): 22 s on 4 vCPUs (Intel Xeon).", "Together these used 8.7 vCPU-minutes."]}}